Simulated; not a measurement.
{"formula": "Fe2B3", "space_group": "P6_3/mmc", "property": "magnetic ground state among collinear orders", "method": {"name": "r²SCAN", "program": "dft", "known_error": "On metals of V to Ni other than oxides and halides in our tests, it told rightly whether a magnet has a net moment or is an antiferromagnet in 82 of 96, made strong magnets' net moments 14% too large on average, and gave moments to 13 of 22 that have no magnetic order. Its competing phases and elements may have used any of our builds. Put on one zero, their energies agreed within 0.13 meV per atom in nine of ten, but about one magnetic run in fifty ended in another state."}, "notes": ["The moments are spins alone, and a site's is that within a sphere whose radius is about 0.4 of its atom's shortest bond.", "r²SCAN puts the magnetic metals Cr, Fe and Co too low in energy beside many of their compounds, so one that has been made can seem unstable, most of all where that element is among its competing phases.", "Plain r²SCAN's moments in the antiferromagnetic metals that we tested were about right where the measured ones are large, but 1 to 2 μB too high where those are about 2 μB or less. Plain r²SCAN also gives moments, small or large, to many metals that have no magnetic order."], "caution": "Some of these results are doubtful; see the notes after them.", "values": {"magnetic_order": "antiferromagnetic", "kind_of_order_is_decided_in_this_method": false, "net_moment_μB_per_formula_unit": 0.0, "site_moments_μB": {"Fe": [0.24, -0.24]}, "list_of_orders": [{"order": "parallel spins", "energy_meV_per_magnetic_atom": 0}, {"order": "the ground state's order (spins opposed in all of the Fe–Fe pairs at 2.58 Å and 1/3 at 3.69 Å)", "energy_meV_per_magnetic_atom": 0.5}, {"order": "spins opposed in all of the Fe–Fe pairs at 2.58 Å and 2/3 at 3.69 Å", "energy_meV_per_magnetic_atom": 3.0}]}, "structure": {"cell": {"a": 2.75, "c": 11.824}, "sites": [["Fe", "4f", "1/3", "2/3", 0.6409], ["B", "2c", "1/3", "2/3", 0.25], ["B", "4f", "1/3", "2/3", 0.033]], "relaxed_in": "r²SCAN", "starting_structure": "a calculated one from the Alexandria database"}, "ground_state": {"method": "r²SCAN", "program": "dft", "energy_above_hull_meV_per_atom": 170}, "notes_on_the_results": {"notes": ["By their coarse meshes of k-points, the list's energies can be several meV off.", "The magnetic order is undecided, since the lowest states are too close to rank with confidence. The values are for one of them. Spins are opposed in all of the Fe–Fe pairs at 2.58 Å and in 2/3 at 2.75 Å. DFT often gives a metal weak moments that the real one lacks, so this one's may not be real.", "This is the lowest state found from 16 collinear starts. The list's distances and energies, per Fe, are from rougher runs with fewer k-points, on the structure relaxed from parallel spins. With the two compared states relaxed and with the full k-points, this state lies 3.2 meV per Fe below the state without moments.", "In its magnetic order, a distortion strains the crystal by up to 0.3%, which is averaged out in the structure that is given."]}}